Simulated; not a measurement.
{"material": "amorphous Ge₄₈Sb₉Se₃₁S₁₂", "family": "selector and phase-change alloys", "design": {"base": "Ge", "second": "Se", "second_percent": 31, "third": "S", "third_percent": 12, "fourth": "Sb", "fourth_percent": 9}, "nominal_atomic_percent": {"Ge": 48.0, "S": 12.0, "Sb": 9.0, "Se": 31.0}, "method": "One cell of this glass, which learned potentials quenched from the melt and DFT then relaxed. One cell's values scatter about the glass's. The melts were cooled under a load, which was chosen to bring six trial glasses near their measured densities. So fast a quench leaves more disorder than a real glass has, and the composition may really crystallise or unmix. VASP then calculated the cells in r²SCAN+rVV10 at one k-point, without spin. A cell counts as relaxed if no force is over 0.15 eV/Å. A learned potential proposes how the ions follow a strain or a field, and directions in which it slides are pinned. That can leave one cell's modulus a fifth too high. The moduli are Voigt's averages, an upper bound. Neighbours are counted within 0.4 Å of the sum of their covalent radii but not across four-membered rings, and their means are over the atoms. The mean bond length averages each kind of bond's median. The formation energy is from the elements' crystals and molecules, whose runs had their own cutoff and k-meshes, with no correction. The electrons' responses are plain r²SCAN's. The spectrum is of independent electrons on a finer mesh, with the empty bands raised by HSE06's shift. Tauc's line is fitted where α is 100,000 to 400,000 per cm. The index is at 1550 nm, from that spectrum alone. The index leaves out the defects' absorption, below the Tauc gap or under 0.25 eV in r²SCAN. A nearly gapless cell's index can be a fifth from the others'.", "check_against_measurements": {"summary": "Against measurements on chalcogenide films and glasses, this method's mean error, and its root-mean-square error in a change, were: density 3% low and 4% (32 cases, and 1 with no value); Young's modulus 14% low and 20% (32 cases); index 7% high and 11% (18 cases); dielectric constant κ 4% high and 24% (8 cases, and 2 with no value); Tauc gap 22% low and 29% (27 cases). Over amorphous materials of all sorts, they were 1% high and 2% for 50 bond lengths, and 1% high and 13% for 53 coordination numbers. Between like materials the Tauc gap did no better than predicting no change. There were too few cases to judge dielectric constant κ. No formation energy or thermal conductivity was compared.", "properties": {"density": {"bar": "met", "least_change_taken_as_resolved": "10%"}, "Young's modulus": {"bar": "missed, with an error in a change of 20%, against a bar of 13% and 44% for predicting no change", "least_change_taken_as_resolved": "22%"}, "refractive index": {"bar": "missed, with an error in a change of 11%, against a bar of 3.5% and 22% for predicting no change", "least_change_taken_as_resolved": "13%"}, "mean bond length": {"bar": "missed, with an error in a change of 2.7% among films, against a bar of 2% and 22% for predicting no change", "least_change_taken_as_resolved": "4%"}, "mean coordination number": {"bar": "missed, with an error in a change of 13% (15% among films), against a bar of 10% and 69% for predicting no change", "least_change_taken_as_resolved": "17%"}}, "failed": {"Tauc gap, between like materials": "an error in a change of 29%, against a bar of 9% and 24% for predicting no change"}}, "atoms_in_the_cell": {"Ge": 49, "S": 12, "Sb": 10, "Se": 32}, "density_g_per_cm3": 4.709, "youngs_modulus_gpa": 35.552, "mean_coordination": 3.107, "mean_bond_length_angstrom": 2.491, "formation_energy_ev_per_atom": -0.084, "bulk_modulus_gpa": 23.51, "shear_modulus_gpa": 14.244, "failures": [], "structure_from_the_learned_potential": {"cubic_cell_side_angstrom": 13.905, "positions_angstrom": {"Ge": [[13.742, 2.3, 2.572], [9.537, 8.338, 13.803], [8.899, 5.122, 2.395], [13.727, 12.19, 13.118], [9.634, 6.694, 11.883], [13.634, 7.964, 12.896], [5.129, 5.158, 8.42], [3.978, 12.293, 9.394], [13.173, 10.941, 7.163], [1.768, 8.322, 3.545], [12.242, 2.388, 0.488], [5.869, 7.757, 5.023], [0.926, 4.999, 0.117], [2.652, 0.567, 0.294], [8.46, 7.488, 1.975], [11.426, 3.002, 7.312], [0.857, 4.32, 3.582], [11.273, 8.864, 9.847], [7.551, 6.103, 5.756], [7.303, 4.279, 4.035], [10.754, 4.887, 3.919], [9.594, 11.729, 5.358], [6.156, 2.877, 0.981], [12.218, 10.905, 11.407], [9.36, 4.269, 12.357], [7.959, 7.234, 9.939], [1.156, 11.18, 1.096], [9.933, 6.719, 5.412], [7.816, 2.813, 7.747], [12.121, 8.272, 2.727], [5.824, 4.858, 12.009], [12.294, 1.251, 4.219], [6.586, 10.995, 13.62], [4.359, 12.276, 3.141], [5.697, 9.336, 10.417], [13.801, 2.402, 7.254], [4.219, 2.927, 8.169], [8.556, 13.644, 0.717], [8.535, 3.538, 0.648], [6.836, 13.067, 6.801], [1.508, 3.921, 6.056], [8.069, 2.315, 5.298], [4.584, 7.438, 0.212], [12.822, 5.801, 2.984], [12.141, 13.136, 2.872], [3.746, 6.525, 6.995], [7.537, 5.302, 8.117], [10.518, 2.702, 5.05], [10.104, 11.684, 8.562]], "S": [[6.008, 1.553, 8.407], [5.412, 3.872, 2.87], [3.384, 2.661, 6.094], [4.199, 6.194, 4.833], [12.681, 5.397, 0.75], [1.438, 0.656, 2.432], [1.611, 5.835, 7.277], [4.201, 12.554, 6.951], [3.409, 10.109, 3.953], [1.386, 13.611, 12.404], [9.412, 8.315, 8.615], [10.902, 10.353, 6.606]], "Sb": [[6.821, 11.146, 2.37], [13.511, 3.711, 10.831], [12.369, 6.739, 6.5], [0.63, 1.288, 9.565], [4.962, 8.909, 7.344], [2.896, 10.546, 6.383], [6.103, 13.252, 12.192], [6.038, 8.435, 2.455], [0.626, 12.168, 3.504], [9.919, 1.618, 9.036]], "Se": [[6.834, 6.439, 13.444], [12.052, 13.649, 0.513], [8.607, 10.164, 12.581], [4.763, 9.588, 12.821], [13.66, 0.4, 5.985], [9.823, 13.57, 6.854], [13.484, 9.593, 4.23], [1.595, 8.841, 1.122], [6.092, 0.494, 1.126], [4.481, 3.371, 13.246], [2.435, 5.067, 1.944], [12.478, 12.281, 9.286], [11.018, 2.702, 11.412], [0.472, 9.734, 11.322], [8.53, 0.169, 12.171], [7.534, 3.599, 10.965], [7.471, 10.801, 5.708], [0.699, 2.8, 13.082], [1.595, 6.311, 12.246], [9.631, 1.774, 1.746], [10.137, 11.885, 3.066], [11.894, 6.85, 11.099], [11.16, 5.179, 8.202], [9.861, 8.528, 3.742], [3.378, 12.094, 0.811], [13.205, 8.575, 8.234], [2.848, 2.535, 10.071], [11.578, 9.459, 0.675], [4.441, 6.058, 10.513], [6.426, 11.727, 9.878], [6.921, 0.399, 4.613], [3.332, 9.826, 9.575]]}}, "structure_relaxed_by_dft": {"cubic_cell_side_angstrom": 13.944, "positions_angstrom": {"Ge": [[13.707, 2.308, 2.545], [9.565, 8.279, 13.896], [8.915, 5.081, 2.428], [13.853, 12.172, 13.023], [9.659, 6.669, 11.962], [13.674, 7.994, 13.012], [5.182, 5.253, 8.46], [4.117, 12.385, 9.388], [13.121, 10.941, 7.093], [1.824, 8.4, 3.595], [12.116, 2.313, 0.499], [5.824, 7.801, 5.085], [0.848, 5.014, 0.094], [2.68, 0.658, 0.234], [8.505, 7.455, 2.028], [11.505, 3.021, 7.319], [0.804, 4.349, 3.584], [11.367, 8.856, 9.891], [7.516, 6.138, 5.809], [7.296, 4.295, 4.09], [10.774, 4.885, 3.945], [9.619, 11.792, 5.334], [6.181, 2.872, 1.017], [12.065, 10.923, 11.406], [9.374, 4.227, 12.383], [7.973, 7.29, 10.091], [1.242, 11.262, 1.043], [9.924, 6.687, 5.459], [7.796, 2.86, 7.777], [12.149, 8.295, 2.779], [5.8, 4.858, 12.089], [12.339, 1.219, 4.243], [6.646, 10.954, 13.651], [4.392, 12.386, 3.066], [5.54, 9.254, 10.395], [13.87, 2.39, 7.269], [4.209, 3.034, 8.218], [8.616, 13.596, 0.676], [8.57, 3.491, 0.66], [6.841, 13.124, 6.832], [1.492, 3.963, 6.09], [8.097, 2.332, 5.346], [4.585, 7.449, 0.278], [12.795, 5.827, 2.966], [12.194, 13.14, 2.893], [3.698, 6.609, 7.065], [7.617, 5.37, 8.206], [10.576, 2.699, 5.075], [10.099, 11.808, 8.53]], "S": [[5.959, 1.599, 8.416], [5.408, 3.815, 2.929], [3.381, 2.71, 6.136], [4.154, 6.217, 4.908], [12.645, 5.465, 0.728], [1.443, 0.714, 2.386], [1.601, 5.784, 7.446], [4.301, 12.734, 6.896], [3.487, 10.17, 3.937], [1.452, 13.694, 12.361], [9.462, 8.362, 8.751], [10.833, 10.347, 6.615]], "Sb": [[6.836, 11.161, 2.383], [13.629, 3.625, 10.796], [12.415, 6.736, 6.462], [0.76, 1.186, 9.541], [4.882, 9.041, 7.368], [2.915, 10.756, 6.314], [6.181, 13.218, 12.174], [6.065, 8.454, 2.491], [0.715, 12.276, 3.457], [9.932, 1.598, 8.99]], "Se": [[6.823, 6.382, 13.566], [12.138, 13.671, 0.526], [8.643, 10.083, 12.599], [4.773, 9.577, 12.878], [13.842, 0.407, 5.938], [10.152, 13.64, 6.746], [13.494, 9.673, 4.213], [1.701, 8.904, 1.167], [6.161, 0.477, 1.104], [4.479, 3.341, 13.334], [2.379, 5.071, 1.912], [12.502, 12.264, 9.27], [11.006, 2.68, 11.336], [0.348, 9.793, 11.381], [8.611, 0.108, 12.155], [7.477, 3.579, 11.021], [7.482, 10.862, 5.739], [0.62, 2.79, 13.132], [1.562, 6.322, 12.266], [9.632, 1.688, 1.787], [10.204, 11.839, 3.044], [11.941, 6.856, 11.215], [11.413, 5.183, 8.317], [9.886, 8.511, 3.806], [3.457, 12.242, 0.717], [13.235, 8.575, 8.188], [2.751, 2.756, 10.122], [11.567, 9.448, 0.736], [4.402, 6.049, 10.582], [6.526, 11.605, 9.956], [7.016, 0.382, 4.635], [3.19, 10.035, 9.528]]}}, "run_times": ["melt and quench on a learned NEP in LAMMPS, and an anneal on PET-MAD-S 1.6, 6 runs (97 to 103 atoms): 717 to 793 s each on 4 vCPUs (Intel Xeon).", "r²SCAN+rVV10 relaxation in VASP, 6 runs (97 to 103 atoms): 417 to 1,137 s each on 16 vCPUs (AMD EPYC, Intel Xeon).", "r²SCAN response to a field in VASP, 4 runs (97 to 103 atoms): 1,832 to 4,209 s each on 16 vCPUs (AMD EPYC).", "r²SCAN+rVV10 force constants in VASP, 4 runs (97 to 103 atoms): 702 to 1,329 s each on 16 vCPUs (AMD EPYC).", "r²SCAN+rVV10 elastic constants in VASP, 6 runs (97 to 103 atoms): 828 to 1,636 s each on 16 vCPUs (AMD EPYC, Intel Xeon).", "HSE06 levels in VASP, 4 runs (97 to 103 atoms): 142 to 299 s each on 16 vCPUs (AMD EPYC).", "r²SCAN optical spectrum in VASP, 4 runs (97 to 103 atoms): 614 to 809 s each on 16 vCPUs (AMD EPYC)."]}